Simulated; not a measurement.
{"formula": "Ca2CuZn2P3", "space_group": "P6_3/mmc", "property": "point defect", "of": {"defect": "Mg on Cu's site"}, "method": {"name": "r²SCAN supercell at one k-point, searched from several starting structures in PBEsol, corrected for its size, and set against HSE06's band edges", "program": "VASP 6.6.1, with our DFT code for the band edges and the permittivity, and pydefect 0.10.1 for the correction", "known_error": "Twenty donors' levels were 0.15 eV from measured ones on average, but the seven deeper than 0.1 eV were 0.4 off and the worst 1.4; formation energies were 0.5 eV off for Schottky and Frenkel pairs, nearly all in halides, and a like calculation of neutral oxygen vacancies was 0.8 eV off."}, "notes": ["Charges from +1 to −1 were calculated, in a supercell of 112 atoms whose images lie 10.6 Å apart. There, at one mean-value k-point, away from Γ, VASP relaxed ten defect structures with PBEsol, and then, with r²SCAN, the best at each charge that the defect held. A relaxation stops, often at its first step in the second functional, once it is predicted to gain under 4 meV more in the first or 8 meV in the second, and that gain is counted. One that runs out of steps may have up to 50 meV left. The size correction (after Kumagai and Oba) uses a static permittivity of 16 to 20 by axis.", "Only the nearest neighbours are listed, so longer bonds may be left out."], "caution": "Some of these results are doubtful; see the notes after them.", "values": {"host_band_gap_eV": 0.88, "stable_charges": [1, 0], "transition_levels": [{"charges": "+1/0", "above_valence_band_eV": 0.86, "below_conduction_band_eV": 0.02, "kind": "shallow donor"}], "formation_energy_with_fermi_level_at_valence_band_top_eV": {"+1": 1.18, "0": 2.04}, "formation_energy_with_fermi_level_in_mid_gap_eV": 1.62, "growth_for_these_energies": {"favours_the_defect": "most", "chemical_potentials_from_elements_at_0_K_eV": {"Mg": -0.85, "Cu": -0.17}, "in_equilibrium_with": ["solid CaZn₂P₂ from the Materials Project", "solid Cu₅Zn₈ from the Materials Project", "solid CaMg₂P₂ (structure by analogy)", "solid Ca₂ZnP₂ (structure by analogy)"]}}, "structure": {"cell": {"a": 4.015, "c": 21.465}, "sites": [["Ca", "4e", 0, 0, 0.1586], ["Cu", "2c", "1/3", "2/3", 0.25], ["Zn", "4f", "1/3", "2/3", 0.5424], ["P", "2d", "1/3", "2/3", 0.75], ["P", "4f", "1/3", "2/3", 0.0749]], "relaxed_in": "r²SCAN", "starting_structure": "a measured one from the Crystallography Open Database"}, "ground_state": {"method": "r²SCAN", "program": "our DFT code", "energy_above_hull_meV_per_atom": 0, "magnetic_order": "none"}, "notes_on_the_results": {"notes": ["Aligned by the mean electrostatic potential, HSE06's valence-band top lies 0.30 eV below r²SCAN's, and its conduction-band bottom 0.14 eV above r²SCAN's, whose gap is 0.44 eV with the supercell's settings. Unless it is said below, a deep level stays put while those edges move, so its depth changes by that edge's shift.", "The level (+1/0) is shallow: no deeper state of its electron was found by a search that began in PBEsol, and a hydrogen-like model with a calculated band mass of 0.5 free-electron masses binds it by roughly 0.022 eV.", "At a charge of +1, it has 3 P at 2.40 Å, where Cu had 3 P at 2.32 Å.", "At a charge of −1 the extra electrons spread widely from each of the search's usual starting structures that settled in PBEsol, whose conduction band lies too low. So four distorted starting structures were relaxed again at a k-point where that band lies 0.15 eV higher. None gave a settled structure with those electrons localised in the gap. A DX centre isn't ruled out.", "The remaining notes are on the crystal's structure and ground state.", "In r²SCAN, a gap as narrow as this crystal's is often half the real one, or less."]}, "run_times": {"this_property": ["Our DFT code, r²SCAN single point (16 atoms, 72 k-points): 12 s on 4 vCPUs (AMD EPYC).", "Our DFT code, HSE06 single point with band energies (16 atoms, 98 k-points, bands at 1 k-point): 2.2 min on 16 vCPUs (AMD EPYC).", "Our DFT code, r²SCAN single point with band energies (16 atoms, 98 k-points, bands at 4 k-points): 12 s on 4 vCPUs (AMD EPYC).", "Our DFT code, r²SCAN DFPT Γ-point phonons, permittivity and Born charges with their ground state (16 atoms, 162 k-points, further k-points of its own for the field's response): 1.8 min on 16 vCPUs (AMD EPYC).", "pydefect, finite-size charge corrections, 9 runs: 2 to 3 s each on 4 vCPUs, summing to 21 s.", "Its runs, timed or not, include those on the perfect crystal, and any on an element, but not those behind its hull of competing phases."]}}